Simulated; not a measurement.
{"property": "migration barrier of a dopant or an impurity", "host": "YOF", "host_structure": "rhombohedral", "guest": "Li", "defect": "interstitial Li", "charge": 1, "unpaired_electrons": 0, "choice_of_charge": "Only this charge was tried. It needn't be the stable one at a given Fermi level.", "definition": "The highest point of the lowest path that was found on which the guest can travel without end in at least one direction, counted from the defect's lowest form (a form is a relaxed local minimum), at a fixed charge and spin. As for diffusion in equilibrium, the path needn't pass through that form, though a guest that starts there has to get out of it first. The guest may take a host atom's site while that atom stays beside it (within 3.3 Å for the lowest form, unless the path has a lower one, and about 4.7 Å on the way, or 0.3 Å more in the larger cell). It leaves out the energy to form the defect, and any trapping at others.", "method": "Plane-wave PAW DFT in our DFT code, on the host's r²SCAN lattice, with the supercell fixed and all atoms free. Forms were relaxed from many starts and joined by climbing-image elastic bands, in r²SCAN at 420 eV, in 96 sites with one mean-value k-point. The search then went on from its low forms and hops in 288 sites with the Γ point. In all it took 55 relaxations and 30 bands in r²SCAN. r²SCAN's barrier is from single points on the deciding structures, at 520 eV with one mean-value k-point. HSE06's adds to each of those the change from r²SCAN to HSE06 in the 96-site cell, where both relaxed the forms and the bands. HSE06 had no search of its own. The barrier has no spin polarisation. Single points at 420 eV, with the searches' k-points, then tested the lowest form and the highest saddle against r²SCAN's triplet and, if that lay under 2.5 eV above, against a start with opposite spins. Warnings about magnetism can come from those. A charged cell has a uniform background, and no correction, which would nearly cancel in a barrier. There is no zero-point, thermal, spin–orbit or added dispersion term.", "known_errors": "Against measured barriers of interstitials, r²SCAN missed 13 in covalent semiconductors, mostly silicon, by 0.11 eV on average (at worst 0.75 too low); 5 of H, Li and He in TiO₂, SnO₂ and In₂O₃ by 0.42 eV on average (at worst 1.15 too low); and 10 loosely measured ones, most in nitrides, by 0.43 eV on average (at worst 1.15 too low). HSE06 did about as well. None was of a halogen or in HfO₂, ZrO₂ or Al₂O₃, and a measured barrier can include trapping or be along a harder direction. The search can miss a lower form or path. A second one, with other random starts and twice the effort, moved 3 of 97 barriers by over 0.1 eV. VASP, on the same structures, came within 0.02 eV of 18 r²SCAN barriers of closed-shell defects in hosts with a gap, on average, and 0.11 at worst.", "doubts": ["Some of these results are doubtful; see the notes after them."], "migration_barrier_eV": {"r2SCAN": 1.99, "HSE06": 1.91}, "r2SCAN_barrier_is_for_travel": "within the (0 0 1) plane", "directions": {"about": "These are r²SCAN's as relaxed, and those by extent count from form A. Directions and planes are in the conventional cell, and stand for their equivalents, which together may span more dimensions than one path does. All but the lowest had a lighter search, and so are upper bounds.", "r2SCAN_barriers_by_extent_of_travel_eV": {"within the (0 0 1) plane": 1.99, "in all three dimensions": 2.08}}, "path": {"about": "Structures and energies here are r²SCAN's as relaxed, before the final single points, and energies count from form A. A letter stands for all of a form's copies by symmetry, and a hop may be taken either way. Up to five of the lowest forms are listed, with those on the path. Other atoms than those named may lie well off their sites.", "forms": {"A": {"r2SCAN_energy_eV": 0.0, "is": "Li between the sites. Nearest to the guest are 2 O at 2.17 to 2.19 Å and 6 F at 2.22 to 2.24 Å."}, "B": {"r2SCAN_energy_eV": 0.76, "is": "Li between the sites. Nearest to the guest are 6 O at 2.27 to 2.28 Å, 2 F at 2.47 to 2.48 Å and 6 Y at 2.71 to 2.72 Å."}}, "hops": [{"hop": 1, "between": ["A", "A"], "largest_moves": "Li by 3.8 Å", "r2SCAN_energies_along_it_eV": [0.0, 0.17, 0.69, 1.52, 1.99, 1.99, 1.84, 1.08, 0.52, 0.09, 0.0], "is_the_highest": true}], "a_sequence_of_hops_that_repeats": [1], "at_the_highest_saddle": "Nearest to the guest are 2 F at 1.62 to 1.78 Å and 1 O at 1.91 Å."}, "r2SCAN_as_relaxed_by_sites_in_the_supercell_eV": {"96": 1.83, "288": 1.99, "96, for the larger cell's form and saddle": 1.83}, "structures": {"about": "The cells are the host's r²SCAN ones. The atoms are those within 4.5 Å of the guest, in Å from it, as r²SCAN relaxed them. The saddle needn't lie beside the lowest form.", "space_group": "R-3m (166)", "conventional_cell_ang": [[3.796, 0.0, 0.0], [-1.898, 3.288, 0.0], [0.0, 0.0, 18.905]], "supercell_ang": [[15.185, 0.0, 0.0], [7.593, 13.151, 0.0], [0.0, 0.0, 18.905]], "lowest_form": ["Li 0.00 0.00 0.00", "O 0.00 0.00 -2.17", "O 0.00 0.00 2.19", "F -1.84 -1.06 0.65", "F 0.01 2.12 0.66", "F 1.85 -1.06 0.66", "F 0.01 -2.14 -0.65", "F -1.85 1.07 -0.65", "F 1.86 1.07 -0.65", "Y -1.96 -1.13 -1.78", "Y 0.01 2.27 -1.78", "Y 1.97 -1.13 -1.78", "Y -1.96 1.13 1.79", "Y 0.01 -2.27 1.79", "Y 1.97 1.13 1.79", "F -3.78 -2.19 -0.67", "F 0.01 4.37 -0.67", "F -3.79 2.19 0.69", "F 0.01 -4.37 0.69", "F 3.79 -2.19 -0.68", "F 3.79 2.19 0.69", "O -3.80 0.00 -2.29", "O -1.89 -3.30 -2.29", "O -1.90 3.29 -2.29", "O -3.80 -0.01 2.31", "O 1.90 -3.30 -2.29", "O -1.90 -3.29 2.31", "O -1.89 3.30 2.31", "O 1.91 3.29 -2.30", "O 3.81 0.00 -2.29", "O 1.90 3.30 2.31", "O 1.91 -3.29 2.31", "O 3.81 -0.01 2.31"], "highest_saddle": ["Li 0.00 0.00 0.00", "F 0.21 -1.51 -0.53", "F 0.20 1.20 -1.30", "O -1.42 0.39 1.20", "Y 0.23 1.98 1.01", "O 1.84 0.41 1.23", "Y -1.74 -1.88 0.85", "Y 0.22 -0.72 -2.77", "Y 2.12 -1.83 0.84", "F -1.84 -1.77 -1.67", "F -1.61 2.74 -0.18", "O 0.19 -2.92 1.50", "F 2.25 -1.77 -1.69", "F 2.04 2.75 -0.20", "O 0.20 1.69 3.17", "F -3.57 -0.65 -0.15", "O -1.66 0.45 -3.23", "O 2.07 0.46 -3.23", "O -1.73 -1.73 3.09", "Y -3.56 1.54 0.79", "F 3.97 -0.64 -0.17", "Y -1.65 0.44 3.65", "Y -1.72 2.63 -2.66", "O 2.12 -1.72 3.09", "F -3.53 1.53 -1.58", "Y 2.06 0.44 3.65", "O 0.21 4.01 1.50", "F -1.69 -3.95 -0.22", "Y 2.14 2.64 -2.66", "Y 3.97 1.54 0.79", "O 0.20 -2.87 -3.25", "F 2.09 -3.94 -0.22"]}, "notes_on_the_results": {"doubts": ["The lowest form's or the saddle's largest moves, in the smaller cell and then in HSE06, add up to over 0.8 Å, so HSE06's value is less sure."]}, "warnings_in_any_run_including_those_set_aside": {"cutoff_below_recommended": "The cutoff of 420 eV is below the recommended 500 eV.", "neb_end_point": "The last end point is at least 1.806 eV higher than another geometry on the same side of the energy maximum, so the barrier from this end point is underestimated.", "lost_moment": "An atom or the cell lost its initial magnetic moment."}, "run_times": ["a first look at one charge, with several r²SCAN relaxations side by side, in our DFT code (97 atoms): 194 s on 16 vCPUs (AMD EPYC).", "a stretch of the search, which is many r²SCAN relaxations and elastic bands, in our DFT code, 2 runs (97 to 289 atoms): 2,841 to 3,118 s each on 16 vCPUs (AMD EPYC).", "r²SCAN single point, in our DFT code, 2 runs (97 atoms): 25 to 33 s each on 16 vCPUs (AMD EPYC).", "r²SCAN single point, at the higher cutoff and on the finer mesh, in our DFT code, 3 runs (289 atoms): 105 to 120 s each on 16 vCPUs (AMD EPYC).", "relaxations in r²SCAN and then in HSE06, in our DFT code (97 atoms): 79 s on 16 vCPUs (AMD EPYC).", "elastic bands in r²SCAN and then in HSE06, with their ends' relaxations, in our DFT code, 2 runs (97 atoms): 501 to 536 s each on 16 vCPUs (AMD EPYC).", "HSE06 single point, in our DFT code (97 atoms): 77 s on 16 vCPUs (AMD EPYC).", "r²SCAN single points that test a closed shell against spin-polarised states, in our DFT code, 3 runs (97 to 289 atoms): 65 to 336 s each on 16 vCPUs (AMD EPYC)."]}